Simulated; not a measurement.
{"subject": "a clean grain boundary", "material": "Rh (fcc)", "boundary": "Σ21 (4-21)[11-2] symmetric tilt boundary", "method": "Plane-wave PAW DFT in our DFT code, at 0 K, without vibrations or spin–orbit coupling. The cell is a periodic bicrystal of 58 atoms, with two equivalent boundaries about 12 Å apart. r²SCAN relaxed its atoms (to 0.01 eV/Å, from a shaken start in place of the program's test for saddles) and its third vector, with the other two held at r²SCAN's bulk lattice. The boundary's energy is the bicrystal's excess over the perfect crystal, on the same k-points in the plane. The work of separation is the energy to part one boundary into two faces in the same repeat, so it has no plastic work and no larger reconstruction. The faces are as the cut leaves them, and may keep part of the boundary. r²SCAN relaxed the faces on a coarser mesh, and their energy is on the bicrystal's. The values in PBEsol and RPBE are single points on r²SCAN's structures, scaled evenly to each method's own bulk volume. The bicrystal's mesh has 96 k-points, a Gaussian smearing of 0.15 eV is extrapolated to none, and the smooth cutoff's middle is 450 eV in r²SCAN, 450 eV in PBEsol and 450 eV in RPBE. The search for lower electronic states was on for these energies.", "search": "Potentials only proposed the structures. 1,056 trials, many with annealing, varied the grains' slide and the boundary's number of atoms, in repeats of up to 2 coincidence cells. Most ran on the learned potential NEP89, and the learned potential PET-MAD ranked the best. The first two searches, which were independent, ended on the same energy. r²SCAN relaxed 4 candidates, and this is the lowest that ended soundly, or the simplest within 0.003 J/m² plus 0.7% of it. The cut is the weakest that the potential found among 41 flat and wavy ones, with the two weakest compared in r²SCAN.", "lab_check": "This sort missed its lab check, of clean boundaries in metals. The median of three of our higher-energy boundaries stood for a polycrystal. The energies were measured hot, and ours are at 0 K. Works of separation are unchecked.", "our_tests": "These are of samples from all our crystals. Of 62 boundaries searched again, about three times as long and from other seeds, 4 fell by 3 to 5% in energy and no other by over 1%. In 30, grains 1.7 times as thick changed the energy by 1.3% on average (at most 6.5%), and the excess volume by 0.03 Å (10% of its mean). Relaxing 13 again, with no symmetry and the program's own tolerances and test for saddles, left 12 within 0.5%, while one grain of the other transformed. On six, VASP's r²SCAN was within 3% of our DFT code's in the work of separation, and in the energy within 4%, or 0.003 J/m² for a twin of 0.02.", "geometry": {"relation": "The upper grain is the lower one turned by 180° about the boundary's normal.", "disorientation_deg": 44.4, "lower_grain's_directions": {"x": "[11-2]", "y": "[132]"}, "r²SCAN_lattice_constants_A": [3.801, 3.801, 3.801], "in_series": ["symmetric tilt about [11-2], at 44.4° (the tilt angle, which is 0° on (1-10))"]}, "boundary_energy_J_m2": {"r²SCAN": 1.465, "PBEsol": 1.617, "RPBE": 1.316}, "work_of_separation_J_m2": {"r²SCAN": 4.01, "PBEsol": 4.35, "RPBE": 3.15}, "agreement": "The methods agree on the sign of the boundary's energy, and span 21% of r²SCAN's value. The methods agree on the sign of the work of separation, and span 30% of r²SCAN's value.", "r²SCAN_form": {"about": "A bond joins atoms within 3.24 Å. An atom is disturbed if its nearest shells, of twelve or more atoms, lie, as a root mean square, over a tenth of the shortest bond from their places in either grain. A hole's radius is the distance from its middle to the nearest nucleus. Counts are for one boundary.", "excess_volume_A3_per_A2": 0.31, "repeat_in_coincidence_cells": 1, "repeat's_area_A2": 33.1, "the_boundary's_plane_is": "a mirror", "disturbed_atoms_per_nm2": 27.2, "net_bonds_missing_per_nm2": 15.1, "bonds_cut_in_separation_per_nm2": 48.3, "shortest_distances_A": {"bicrystal": {"Rh–Rh": 2.42}, "bulk": {"Rh–Rh": 2.69}}, "roomiest_hole's_radius_A": {"bicrystal": 2.19, "bulk": 1.9}}, "r²SCAN_sites": {"about": "The 9 most disturbed of the boundary's unlike sites, and then the bulk's.", "columns": ["element", "height_over_the_boundary_A", "in_each_repeat", "bonds", "shortest_bond_A", "mean_bond_A", "voronoi_volume_A3", "bader_charge_e"], "rows": [["Rh", 0.0, 1, 10, 2.53, 2.62, 13.8, -0.03], ["Rh", 0.0, 1, 12, 2.66, 2.89, 16.9, 0.03], ["Rh", 0.0, 1, 12, 2.63, 2.75, 15.1, -0.02], ["Rh", 1.33, 2, 11, 2.62, 2.7, 14.6, 0.0], ["Rh", 1.21, 2, 11, 2.42, 2.65, 13.5, -0.01], ["Rh", 1.79, 2, 11, 2.53, 2.72, 14.9, 0.01], ["Rh", 3.06, 2, 11, 2.54, 2.68, 14.1, 0.02], ["Rh", 2.52, 2, 12, 2.64, 2.74, 14.4, -0.01], ["Rh", 2.31, 2, 12, 2.56, 2.68, 13.6, -0.02], ["Rh", "bulk", null, 12, 2.69, 2.69, 13.7, 0.0]]}, "r²SCAN_other_forms": [{"repeat_in_coincidence_cells": 1, "boundary_energy_J_m2": 1.512, "excess_volume_A3_per_A2": 0.28}, {"repeat_in_coincidence_cells": 2, "boundary_energy_J_m2": 1.536, "excess_volume_A3_per_A2": 0.28}], "r²SCAN_structure": {"about": "The relaxed bicrystal, in Cartesian Å. One boundary lies at z = 12.33, and the other at about 0.", "cell": [[4.655, 0.0, 0.0], [0.0, 7.11, 0.0], [0.0, 0.0, 24.666]], "atoms": ["Rh 2.74 4.88 0.00", "Rh 2.02 0.30 0.00", "Rh 3.71 2.35 0.00", "Rh 4.29 6.88 1.21", "Rh 0.42 4.32 1.33", "Rh 1.11 1.84 1.79", "Rh 1.96 6.30 2.31", "Rh 2.74 3.78 2.52", "Rh 3.47 1.30 3.06", "Rh 4.28 5.80 3.54", "Rh 0.38 3.31 3.86", "Rh 1.16 0.77 4.30", "Rh 1.95 5.30 4.75", "Rh 2.72 2.80 5.09", "Rh 3.49 0.26 5.56", "Rh 4.26 4.81 6.00", "Rh 0.40 2.30 6.34", "Rh 1.16 6.85 6.78", "Rh 1.94 4.31 7.24", "Rh 2.71 1.81 7.59", "Rh 3.49 6.34 8.03", "Rh 4.27 3.80 8.47", "Rh 0.37 1.31 8.80", "Rh 1.19 5.81 9.27", "Rh 1.91 3.33 9.82", "Rh 2.70 0.81 10.02", "Rh 3.54 5.27 10.54", "Rh 4.24 2.79 11.00", "Rh 0.36 0.23 11.13", "Rh 0.94 4.76 12.33", "Rh 1.91 2.23 12.33", "Rh 2.64 6.81 12.33", "Rh 0.36 0.23 13.54", "Rh 4.24 2.79 13.66", "Rh 3.54 5.27 14.12", "Rh 2.70 0.81 14.64", "Rh 1.91 3.33 14.85", "Rh 1.19 5.81 15.39", "Rh 0.37 1.31 15.87", "Rh 4.27 3.80 16.19", "Rh 3.49 6.34 16.63", "Rh 2.71 1.81 17.08", "Rh 1.94 4.31 17.43", "Rh 1.16 6.85 17.89", "Rh 0.40 2.30 18.33", "Rh 4.26 4.81 18.67", "Rh 3.49 0.26 19.11", "Rh 2.72 2.80 19.57", "Rh 1.95 5.30 19.92", "Rh 1.16 0.77 20.37", "Rh 0.38 3.31 20.80", "Rh 4.28 5.80 21.13", "Rh 3.47 1.30 21.60", "Rh 2.74 3.78 22.15", "Rh 1.96 6.30 22.36", "Rh 1.11 1.84 22.88", "Rh 0.42 4.32 23.34", "Rh 4.29 6.88 23.46"]}, "notes_on_the_results": {"doubts": ["In r²SCAN the cleaved cell is spin-polarised."]}, "run_times": ["search for the boundary's low forms, on the learned potential NEP89 (in LAMMPS) and the learned potential PET-MAD, 2 runs: 299 to 423 s each on 16 vCPUs (AMD EPYC).", "r²SCAN relaxation of the bulk, in our DFT code (1 atoms): 15 s on 16 vCPUs (AMD EPYC).", "r²SCAN relaxation of one form of the boundary, with single points of it and of the perfect crystal, in our DFT code, 4 runs (58 to 118 atoms): 153 to 524 s each on 16 vCPUs (AMD EPYC).", "r²SCAN single points of the bicrystal and the perfect crystal, in our DFT code, 2 runs (58 atoms): 407 to 644 s each on 16 vCPUs (AMD EPYC).", "search for the weakest cut, on the learned potential PET-MAD (58 atoms): 58 s on 16 vCPUs (AMD EPYC).", "r²SCAN relaxation and single point of the cleaved cell, in our DFT code, 2 runs (58 atoms): 1,403 to 1,566 s each on 16 vCPUs (AMD EPYC).", "PBEsol relaxation of the bulk, in our DFT code (1 atoms): 12 s on 16 vCPUs (AMD EPYC).", "PBEsol single points of the bicrystal and the perfect crystal, in our DFT code (58 atoms): 180 s on 16 vCPUs (AMD EPYC).", "PBEsol single point of the cleaved cell, in our DFT code (58 atoms): 246 s on 16 vCPUs (AMD EPYC).", "RPBE relaxation of the bulk, in our DFT code (1 atoms): 13 s on 16 vCPUs (AMD EPYC).", "RPBE single points of the bicrystal and the perfect crystal, in our DFT code (58 atoms): 162 s on 16 vCPUs (AMD EPYC).", "RPBE single point of the cleaved cell, in our DFT code (58 atoms): 230 s on 16 vCPUs (AMD EPYC).", "r²SCAN single points of the bicrystal and the perfect crystal, in our DFT code (118 atoms): 487 s on 32 vCPUs (AMD EPYC)."]}